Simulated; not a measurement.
{"material": "amorphous SiO₂/largely crystalline HfO₂ with an oxide layer of Sc, at 3.6×10¹⁴ cations/cm²", "family": "thinner and thicker dipole layers between amorphous silica and largely crystalline hafnia", "design": {"dopant": "Sc", "codopant": null, "share": 50, "cations": 4}, "added_cations_1e14_per_cm2": {"Sc": 3.63}, "method": "Learned potentials made this structure. NEP89 quenched the two films, and PET-MAD relaxed them, and then, with every mass set to 25 u, melted the middle of the stack at 5000 K, held it at 3200 K for 4.5 ps, cooled it to 1400 K in 9 ps and then to 100 K, and relaxed it. r²SCAN at 500 eV (PAW, Γ point, dipole correction) then relaxed it for up to 12 steps, towards 0.12 eV/Å. Atoms tagged 0 stayed where the potentials put them, and those tagged 2 moved as one body. The undoped stacks' and crystalline oxides' values were calculated beforehand in the DFT code, with the same PAW files. A threshold shift is the vacuum step of a blank, which is the same stack with a layer of HfO₂, less this stack's. The blank's layer has as many cations as this one. What HSE06 adds to the blank is taken from a blank with eight. No cell was tested for whether bonds still join the silica to the hafnia.", "check_against_measurements": "At this dose the method failed its check. With La, Al and Y, mean shifts from the blank were 0.165 V off, where predicting no shift gives 0.166, though the three came out in the measured order. From the stack with no layer, which wasn't the check's zero, they were 0.05 V off. The measured values were interpolated or scaled from other doses, and the other elements and quantities are unchecked at this one. Measured with Sc alone, in other stacks: −0.05 V for a whole film of its oxide, with fixed charge taken out (Adachi et al., ECS Transactions 11(4), 157, 2007).", "limits": "There is no silicon channel, gate metal or fixed charge, and the layer was put at the interface by hand. The potentials have no explicit long-range electrostatics. PET-MAD's energies favour large dipoles more than r²SCAN's do, so it probably exaggerates differences between layers. The slab's free faces can set its gap. The melt's height is fixed by an assumed volume for each oxide, which the added thickness mostly repeats.", "note": "This is one small glass. Its step scatters from glass to glass by 0.6 to 1.2 V, depending on the layer, so only the mean of many is a prediction. A state's shares are as the DFT code divides it among the atoms, and another division would give other shares.", "zero_of_the_shifts": "The blank only adds HfO₂ to HfO₂, which should shift nothing, yet its vacuum step lies 0.21 ± 0.05 V from that of the stack with no layer, for an unknown cause. So the zero of these shifts is unsure by about that much, and those from the blank were mostly more negative than the measured ones. This layer's mean shift is negative from the blank and positive from the stack with no layer, so the calculation doesn't show which way it moves a threshold.", "threshold_shift_of_all_cells_V": {"mean": -0.007, "standard_error": 0.067, "cells": 128, "mean_from_the_stack_with_no_layer": 0.206}, "r2SCAN": {"vacuum_step_hafnia_less_silica_eV": -1.535, "slab_gap_eV": 3.941, "highest_filled_state_shares": {"O": 0.94, "Si": 0.02, "Hf": 0.01, "Sc": 0.04}, "lowest_empty_state_shares": {"O": 0.47, "Si": 0.0, "Hf": 0.49, "Sc": 0.04}, "threshold_shift_V": -0.359, "largest_force_left_eV_per_angstrom": 0.1, "dopants": {"Sc": {"effective_coordination_number": 4.03, "oxygen_bond_angstrom": 2.031, "share_of_its_oxygens_on_Si": 0.57, "share_of_its_oxygens_on_Hf": 0.43}}, "Si_O_Si_bridges": 43, "oxygens_on_one_Si": 10, "O_O_bonds": 0}, "structure_from_the_learned_potentials": {"cell_angstrom": [10.5, 10.5, 28.0], "elements": "O O O Si O Si O Si O O O Si Si O Si O Si O O Si O O O Si Si O O O Si Si O Si O Si O Si O Si O Si O O Si O Si O O O O Si O O O O O O O O O O Si O Si O Si O O O O O Si O O O O O Hf O Hf Hf Hf Hf O O O O Hf O O Hf O O Hf O O Hf O O Hf O O O Hf O O O O Hf O Hf Hf O O O Hf O Hf O Hf O Hf O O Hf O O O O O O O O O O Hf Hf O Hf O Hf O O Hf O Sc Sc O Sc O O O Sc O O", "tags": "0001011001011100000101101101110001101010100110110100101011000011010100011111211122112121222222122211211121212212221112121112222121121121221221121111111111", "positions_angstrom": [[5.747, 2.725, 7.788], [1.735, 3.892, 5.819], [0.318, 4.396, 7.966], [6.297, 3.023, 9.276], [6.294, 5.914, 7.648], [4.756, 3.833, 11.662], [0.78, 4.383, 12.524], [0.259, 4.372, 6.338], [9.318, 0.576, 5.557], [5.673, 4.893, 12.437], [5.131, 6.697, 5.552], [9.842, 9.537, 10.904], [0.632, 4.942, 9.438], [2.421, 4.411, 15.207], [8.843, 1.992, 6.218], [10.344, 5.91, 5.935], [7.461, 5.685, 8.75], [9.013, 8.357, 6.197], [1.593, 8.544, 7.921], [6.924, 8.112, 10.66], [6.5, 4.325, 5.597], [5.789, 8.923, 9.79], [10.203, 9.842, 12.448], [5.953, 2.95, 6.199], [1.662, 7.943, 9.421], [6.444, 8.078, 12.18], [3.918, 0.04, 8.784], [9.871, 5.143, 10.445], [9.642, 4.562, 11.973], [4.32, 8.964, 9.129], [9.634, 3.344, 5.728], [9.035, 6.769, 6.399], [1.346, 0.962, 8.59], [1.883, 3.503, 11.644], [4.769, 2.299, 12.203], [6.416, 5.857, 6.018], [0.47, 8.608, 10.267], [2.049, 9.017, 6.439], [6.829, 1.772, 10.082], [10.226, 0.905, 8.621], [7.15, 6.624, 10.033], [4.352, 7.884, 7.891], [3.193, 3.701, 6.547], [1.481, 6.328, 9.411], [5.319, 5.576, 13.892], [0.735, 9.336, 5.581], [3.1, 8.372, 10.064], [3.214, 4.398, 11.973], [9.304, 1.963, 7.787], [3.548, 1.446, 12.901], [8.743, 6.346, 7.972], [9.842, 10.011, 7.894], [8.998, 3.118, 11.991], [4.4, 3.028, 5.634], [8.36, 8.944, 10.631], [3.531, 5.275, 7.028], [5.098, 3.801, 10.091], [2.173, 1.984, 12.09], [7.236, 1.981, 5.882], [2.794, 10.474, 6.546], [9.833, 9.723, 6.294], [7.792, 6.409, 5.444], [3.713, 3.384, 15.312], [8.995, 5.638, 12.941], [3.943, 6.858, 6.654], [9.763, 0.596, 10.199], [7.516, 4.09, 9.067], [8.913, 8.244, 14.469], [2.828, 7.73, 5.841], [3.059, 2.506, 7.669], [2.815, 0.906, 7.899], [3.684, 10.36, 12.876], [7.536, 3.598, 17.314], [2.194, 2.86, 18.957], [0.089, 5.671, 15.177], [2.281, 8.113, 18.906], [0.478, 5.609, 22.126], [1.571, 7.716, 13.63], [5.589, 9.105, 16.993], [0.46, 1.793, 18.432], [2.229, 8.274, 21.021], [7.476, 5.61, 22.126], [9.94, 5.395, 17.957], [9.967, 10.344, 15.664], [7.478, 6.862, 20.542], [0.525, 8.303, 16.88], [9.227, 8.273, 21.024], [1.932, 0.436, 18.126], [7.475, 4.138, 20.738], [5.724, 3.022, 21.028], [0.476, 9.388, 20.738], [9.225, 4.462, 22.553], [7.478, 0.358, 22.132], [7.475, 1.611, 20.55], [9.228, 2.867, 19.017], [0.477, 0.357, 22.132], [5.731, 9.71, 22.553], [2.227, 4.46, 22.555], [2.361, 9.287, 17.105], [3.845, 7.847, 16.752], [7.48, 9.391, 20.735], [3.866, 2.88, 16.812], [7.617, 1.854, 18.323], [5.611, 5.49, 18.279], [5.722, 1.654, 22.504], [3.98, 6.543, 13.815], [2.225, 6.902, 22.493], [0.479, 7.009, 18.491], [5.727, 6.905, 22.496], [3.976, 5.61, 22.124], [0.902, 4.608, 16.663], [3.973, 4.136, 20.736], [9.225, 9.709, 22.556], [9.228, 1.652, 22.504], [0.292, 9.228, 14.255], [2.193, 9.663, 15.14], [9.126, 9.425, 17.195], [2.224, 1.65, 22.506], [8.612, 6.334, 14.789], [5.724, 4.464, 22.55], [4.03, 6.642, 18.427], [7.228, 10.292, 17.202], [3.431, 2.075, 14.398], [2.225, 3.019, 21.031], [0.476, 6.861, 20.54], [3.977, 6.862, 20.54], [2.229, 9.708, 22.551], [4.965, 4.277, 14.831], [9.229, 6.903, 22.498], [9.338, 8.173, 18.864], [5.496, 8.154, 18.785], [0.476, 1.61, 20.549], [2.147, 5.738, 17.865], [5.714, 2.268, 18.876], [9.225, 3.022, 21.03], [3.799, 1.712, 18.369], [3.974, 1.611, 20.548], [5.73, 8.274, 21.022], [5.49, 9.06, 14.95], [3.979, 0.357, 22.131], [3.981, 9.39, 20.737], [0.395, 2.763, 16.735], [7.591, 5.378, 18.114], [0.477, 4.137, 20.738], [3.618, 8.708, 13.993], [7.066, 9.182, 13.655], [6.648, 6.267, 14.44], [1.923, 5.82, 13.774], [9.378, 0.481, 18.327], [7.438, 0.382, 12.948], [4.249, 10.45, 17.381], [8.096, 1.456, 11.52], [1.485, 3.702, 10.1], [7.925, 6.737, 16.742]]}, "structure_after_r2SCAN": {"cell_angstrom": [10.5, 10.5, 28.0], "elements": "O O O Si O Si O Si O O O Si Si O Si O Si O O Si O O O Si Si O O O Si Si O Si O Si O Si O Si O Si O O Si O Si O O O O Si O O O O O O O O O O Si O Si O Si O O O O O Si O O O O O Hf O Hf Hf Hf Hf O O O O Hf O O Hf O O Hf O O Hf O O Hf O O O Hf O O O O Hf O Hf Hf O O O Hf O Hf O Hf O Hf O O Hf O O O O O O O O O O Hf Hf O Hf O Hf O O Hf O Sc Sc O Sc O O O Sc O O", "tags": "0001011001011100000101101101110001101010100110110100101011000011010100011111211122112121222222122211211121212212221112121112222121121121221221121111111111", "positions_angstrom": [[5.747, 2.725, 7.788], [1.735, 3.892, 5.819], [0.318, 4.396, 7.966], [6.284, 3.04, 9.28], [6.294, 5.914, 7.648], [4.737, 3.963, 11.632], [0.745, 4.478, 12.496], [0.259, 4.372, 6.338], [9.318, 0.576, 5.557], [5.624, 5.062, 12.384], [5.131, 6.697, 5.552], [9.837, 9.554, 10.894], [0.618, 4.956, 9.432], [2.405, 4.619, 15.094], [8.843, 1.992, 6.218], [10.344, 5.91, 5.935], [7.461, 5.685, 8.75], [9.013, 8.357, 6.197], [1.593, 8.544, 7.921], [6.916, 8.141, 10.614], [6.5, 4.325, 5.597], [5.82, 8.953, 9.706], [10.16, 9.898, 12.435], [5.953, 2.95, 6.199], [1.666, 7.955, 9.424], [6.361, 8.143, 12.1], [3.918, 0.04, 8.784], [9.837, 5.16, 10.412], [9.61, 4.563, 11.933], [4.326, 8.97, 9.114], [9.634, 3.344, 5.728], [9.035, 6.769, 6.399], [1.346, 0.962, 8.59], [1.865, 3.589, 11.656], [4.768, 2.446, 12.216], [6.416, 5.857, 6.018], [0.484, 8.623, 10.286], [2.049, 9.017, 6.439], [6.799, 1.792, 10.104], [10.226, 0.905, 8.621], [7.153, 6.64, 10.021], [4.352, 7.884, 7.891], [3.193, 3.701, 6.547], [1.472, 6.341, 9.414], [5.282, 5.809, 13.809], [0.735, 9.336, 5.581], [3.111, 8.37, 10.057], [3.187, 4.515, 11.925], [9.304, 1.963, 7.787], [3.566, 1.603, 12.958], [8.743, 6.346, 7.972], [9.842, 10.011, 7.894], [9.03, 3.093, 11.945], [4.4, 3.028, 5.634], [8.362, 8.954, 10.613], [3.531, 5.275, 7.028], [5.097, 3.866, 10.068], [2.169, 2.101, 12.171], [7.236, 1.981, 5.882], [2.794, 10.474, 6.546], [9.833, 9.723, 6.294], [7.792, 6.409, 5.444], [3.719, 3.641, 15.279], [8.903, 5.613, 12.886], [3.943, 6.858, 6.654], [9.754, 0.603, 10.185], [7.516, 4.09, 9.067], [8.852, 8.326, 14.47], [2.828, 7.73, 5.841], [3.059, 2.506, 7.669], [2.815, 0.906, 7.899], [3.693, 10.518, 12.949], [7.26, 3.536, 17.104], [1.999, 3.192, 18.901], [0.099, 5.885, 15.084], [2.091, 8.395, 18.863], [0.282, 5.879, 22.078], [1.534, 7.909, 13.658], [5.394, 9.415, 16.975], [0.269, 2.157, 18.368], [2.034, 8.543, 20.973], [7.281, 5.88, 22.078], [9.956, 5.563, 17.901], [9.798, 10.578, 15.6], [7.283, 7.132, 20.494], [0.376, 8.566, 16.82], [9.032, 8.543, 20.976], [1.732, 0.772, 18.069], [7.28, 4.408, 20.69], [5.529, 3.292, 20.98], [0.281, 9.658, 20.69], [9.03, 4.732, 22.505], [7.283, 0.627, 22.084], [7.28, 1.881, 20.502], [8.946, 3.211, 18.927], [0.282, 0.626, 22.084], [5.536, 9.98, 22.505], [2.032, 4.729, 22.507], [2.197, 9.583, 17.113], [3.694, 8.15, 16.721], [7.284, 9.66, 20.686], [3.756, 3.234, 16.818], [7.389, 1.965, 18.296], [5.531, 5.703, 18.255], [5.527, 1.924, 22.456], [3.917, 6.734, 13.743], [2.03, 7.172, 22.445], [0.328, 7.248, 18.434], [5.532, 7.174, 22.447], [3.78, 5.879, 22.076], [0.91, 4.857, 16.586], [3.778, 4.406, 20.687], [9.03, 9.978, 22.508], [9.033, 1.922, 22.456], [0.183, 9.375, 14.294], [2.057, 9.901, 15.14], [9.024, 9.741, 17.183], [2.029, 1.919, 22.458], [8.572, 6.398, 14.698], [5.529, 4.734, 22.502], [3.949, 6.876, 18.381], [7.085, 10.538, 17.229], [3.51, 2.272, 14.442], [2.03, 3.289, 20.982], [0.281, 7.131, 20.492], [3.782, 7.132, 20.492], [2.034, 9.977, 22.503], [4.976, 4.542, 14.817], [9.034, 7.172, 22.45], [9.169, 8.4, 18.777], [5.33, 8.429, 18.74], [0.281, 1.879, 20.5], [2.096, 6.036, 17.791], [5.52, 2.512, 18.866], [9.03, 3.291, 20.981], [3.601, 2.019, 18.328], [3.779, 1.88, 20.5], [5.534, 8.543, 20.973], [5.412, 9.23, 14.971], [3.784, 0.626, 22.083], [3.786, 9.659, 20.689], [0.288, 3.038, 16.641], [7.486, 5.229, 18.02], [0.282, 4.406, 20.69], [3.496, 8.878, 14.06], [6.968, 9.156, 13.641], [6.594, 6.585, 14.289], [1.88, 6.004, 13.68], [9.264, 0.764, 18.326], [7.399, 0.36, 12.956], [4.067, 10.772, 17.342], [8.066, 1.432, 11.541], [1.465, 3.719, 10.108], [7.876, 6.427, 16.595]]}, "run_times": ["melt and quench of 2 cells with the learned potential PET-MAD, 64 runs (154 atoms): 1,883 to 4,346 s each on 4 vCPUs (AMD EPYC, Intel Xeon).", "r²SCAN relaxation, 128 runs (154 atoms): 101 to 874 s each on 16 vCPUs (AMD EPYC, Intel Xeon).", "HSE06 single point, 4 runs (154 atoms): 328 to 434 s each on 16 vCPUs (AMD EPYC)."]}